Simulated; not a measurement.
{"formula": "CsPbBr3", "space_group": "P4/mbm", "property": "orbital make-up of the electronic states", "method": {"name": "r²SCAN+rVV10, with Löwdin's projections of the states", "program": "our DFT code", "known_error": "In our tests on 61 crystals, our DFT code and VASP agreed within 0.05 eV on a centre and 1 point on a share nine times in ten, but another choice of orbitals often changes a share by 10 to 60% of itself, and typically moves a centre by 0.1 eV, or by 0.3 for an early metal's d and 0.7 for a metal's p."}, "notes": ["Our DFT code projects the states on free atoms' orbitals, made orthogonal by Löwdin's method, and our own script averages over energy, so counts and shares are approximate.", "A shell's centre is the mean energy of the middle 80% of its filled states, over all its element's atoms, and its marks are the means around their 10% and 90% points. Its count includes its share of the bonds, so a formally empty shell has one too.", "Energies are from the valence-band top, and states are counted down to −17 eV. A shell may have gaps between its marks, so its centre is a mean and needn't be a level. Weight in a distant band can pull a mark far out, and the centre too.", "The shares of the highest filled and the lowest empty state are means over any states that are degenerate with them. Those within 0.3 eV can differ, since a flatter band nearby can outweigh that state.", "The rest of the states lies in shells that aren't named, such as most elements' outer s, or in no orbital, as between the atoms. Most metals' empty p shells aren't projected on, so their neighbours' counts and shares take in part of that weight.", "The empty d shell of Cs isn't projected on, so the other atoms' shares take in part of that weight.", "These states are calculated without spin–orbit coupling, which would split Br 4p, Cs 5p and Pb 6p.", "The remaining notes are on the crystal's structure and ground state.", "Without spin–orbit coupling, the gap in r²SCAN+rVV10 of a halide of Tl or Pb is typically about 10% too narrow.", "With spin–orbit coupling a gap in r²SCAN+rVV10 is usually too narrow, so it needn't be nearer the real one than the gap without."], "caution": "The crystal's structure or ground state is in some doubt; see the notes after the results.", "structure": {"cell": {"a": 8.115, "c": 5.999}, "sites": [["Cs", "2c", 0, 0.5, 0.5], ["Pb", "2a", 0, 0, 0], ["Br", "2b", 0, 0, 0.5], ["Br", "4g", 0.1837, 0.6837, 0]], "relaxed_in": "r²SCAN+rVV10", "starting_structure": "a calculated one from the Materials Cloud three-dimensional crystals database, as copied in the data set Massive Atomic Diversity"}, "values": {"filled_shells": {"Cs 5p": {"electrons_per_atom": 6.0, "centre_eV": -7.92, "lower_mark_eV": -8.0, "upper_mark_eV": -7.9}, "Pb 6s": {"electrons_per_atom": 2.0, "centre_eV": -7.1, "lower_mark_eV": -9.0, "upper_mark_eV": -1.2}, "Pb 6p": {"electrons_per_atom": 1.4, "centre_eV": null, "lower_mark_eV": null, "upper_mark_eV": -2.3}, "Br 4p": {"electrons_per_atom": 5.5, "centre_eV": -2.3, "lower_mark_eV": -3.7, "upper_mark_eV": -1.5}}, "shares_within_0.3_eV_of_the_valence_band_top_percent": {"Br 4p": 68, "Pb 6s": 27, "Pb 6p": 4, "the rest": 1}, "shares_within_0.3_eV_of_the_conduction_band_bottom_percent": {"Pb 6p": 85, "Br 4p": 3, "the rest": 12}, "shares_of_the_highest_filled_state_percent": {"Br 4p": 70, "Pb 6s": 29}, "shares_of_the_lowest_empty_state_percent": {"Pb 6p": 88, "the rest": 12}}, "ground_state": {"method": "r²SCAN+rVV10", "program": "our DFT code", "energy_above_hull_meV_per_atom": 19, "magnetic_order": "none"}, "notes_on_the_results": {"notes": ["Part of Pb 6p lies far down, among the s bands, which pull its lower mark down to −14.6 eV, and can pull its centre too, which comes out at −4.77 eV, so neither is given as a value.", "The highest energy at which Cs 5p holds most of the states is −7.83 eV, with no empty range between that and the next filled states.", "The remaining notes are on the crystal's structure and ground state.", "The crystal lies 19 meV per atom above another structure of this formula, one from the Materials Project in space group Pnma."]}, "run_times": {"this_property": ["Our DFT code, r²SCAN+rVV10 single point with density of states (10 atoms, 45 k-points, 490-point k-mesh for the density of states): 15 s on 16 vCPUs (AMD EPYC)."]}}